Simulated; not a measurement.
{"formula": "LaGaO3", "space_group": "Pnma", "property": "an insulator's quasiparticle gap, as photoemission measures it", "method": {"name": "G₀W₀, starting from the crystal as relaxed in r²SCAN", "program": "dft", "settings": {"start": "PBE"}, "as_run": ["G₀W₀ from PBE, by the DFT code, on the structure that r²SCAN relaxed in the DFT code, with the screening's full dependence on frequency and without spin–orbit coupling or phonons."], "by_quantity": ["band gap, least direct gap: G₀W₀ from PBE"], "in_general": "One step of many-body perturbation theory corrects a starting functional's band edges for screened exchange and correlation. Excitons, phonons and spin–orbit coupling, which usually lower absorption edges, are left out. Started from r²SCAN it averaged 0.1 eV above 24 simple solids' measured gaps, and started from HSE06 0.3, scattering by 0.2. From r²SCAN, shallow filled d levels left gaps too narrow, by 1.4 eV in CuCl and 0.5 in ZnO, probably partly because our basis is incomplete. The DFT code calculates the quasiparticle levels. Our own scripts extrapolate them in plane waves and k-points, interpolate the corrections onto the crystal's denser bands, and for heavy atoms may estimate spin–orbit coupling from its effect in r²SCAN.", "caveats": ["One step of GW depends on its start. From PBE it usually leaves gaps too narrow, most with shallow filled d levels, or where it more than doubles PBE's gap."]}, "notes": ["G₀W₀ from PBE, by the DFT code, on the structure that r²SCAN relaxed in the DFT code, with the screening's full dependence on frequency and without spin–orbit coupling or phonons."], "caution": "Some of these results are doubtful; see the notes after them.", "structure": {"cell": {"a": 5.501, "b": 7.782, "c": 5.522}, "sites": [["La", "4c", 0.0203, 0.25, 0.4947], ["Ga", "4a", 0, 0, 0], ["O", "4c", -0.0086, 0.25, 0.9307], ["O", "8d", 0.2261, 0.5371, 0.7267]], "relaxed_in": "r²SCAN", "starting_structure": "a measured one from the Crystallography Open Database"}, "values": {"band_gap_by_G₀W₀_from_PBE_in_eV": 5.44, "least_direct_gap_by_G₀W₀_from_PBE_in_eV": 5.56, "excess_of_the_least_direct_gap_over_the_band_gap_by_G₀W₀_from_PBE_in_eV": 0.13}, "notes_on_the_results": {"notes": ["Band gap by G₀W₀: 5.44 eV, indirect, from the zone-boundary point k = (0.5, 0, 0.5) to Γ. The least direct gap is 5.56 eV, at Γ. Here k is in the reciprocal axes of the conventional cell.", "In PBE, G₀W₀'s two edge states lie 3.67 eV apart. With bare exact exchange in place of PBE's exchange and correlation they would lie 13.6 eV apart, so screening takes back 8.1 eV. The quasiparticles' weights Z are 0.76 at the top and 0.82 at the bottom.", "Convergence: 32 k-points, with the screening and the empty bands cut off at 100 eV, give an unconverged 5.24 eV. Extrapolating the mesh, from 16 and 32 points, changes that by 0.00 eV. Extrapolating the basis, by runs with harder PAW files and cutoffs of up to 260 eV on a coarser mesh, and by a remainder that is fitted to higher cutoffs in small cells, changes it by +0.21 eV. The numerical error is about ±0.06 eV, mostly from the basis.", "PBE puts the empty f levels of La among the d levels and mixes the two, which GW on fixed orbitals can't undo. Where those states form the conduction bottom, the gap can come out too wide. In our tests on eleven such crystals, a start from HSE06 gave from 0.7 eV less to 0.5 more than one from r²SCAN, and 0.2 less in the median, where in other wide gaps it gives 0.2 to 0.5 more. Spin–orbit coupling changes r²SCAN's gap by under 0.02 eV."], "on_the_method": {"caveats": ["The numerical error is about ±0.06 eV, mostly from the basis.", "PBE puts the empty f levels of La among the d levels and mixes the two, which GW on fixed orbitals can't undo. Where those states form the conduction bottom, the gap can come out too wide. In our tests on eleven such crystals, a start from HSE06 gave from 0.7 eV less to 0.5 more than one from r²SCAN, and 0.2 less in the median, where in other wide gaps it gives 0.2 to 0.5 more."], "uncertainty_of_the_calculation": {"band gap": "0.06 eV"}}}, "run_times": {"this_calculation": ["G₀W₀@PBE quasiparticle energies with their ground state, 4 runs (20 atoms): from 54 s (2 k-points, 621 bands, 100 eV screening cutoff) to 11 min (16 k-points, 621 bands, 100 eV screening cutoff) on 4 vCPUs (AMD EPYC), summing to 18 min.", "G₀W₀@PBE quasiparticle energies with their ground state, 2 runs (20 atoms): 5.8 min (2 k-points, 2,351 bands, 260 eV screening cutoff) and 9.6 min (32 k-points, 621 bands, 100 eV screening cutoff) on 16 vCPUs (AMD EPYC).", "r²SCAN single point with band energies (20 atoms, 36 k-points, bands at 6 k-points): 6 s on 4 vCPUs (AMD EPYC).", "r²SCAN+SOC single point with band energies (20 atoms, 36 k-points, with a search for the band edges over many further k-points): 3.6 min on 16 vCPUs (AMD EPYC).", "Together these used 6.3 vCPU-hours."]}}